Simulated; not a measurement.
{"formula": "SrTi4(AsO4)6", "space_group": "R-3", "property": "refractive index and optical absorption", "method": {"name": "r²SCAN by independent particles, moved to HSE06's gap, without excitons, local fields, phonons or spin–orbit coupling", "program": "dft", "known_error": "In our tests on 54 crystals with direct gaps over 1.2 eV, it missed the refractive index measured below the gap by 3% on average, while Abbe numbers were about a quarter too high, and absorption near the edge was often only half the measured."}, "notes": ["The onsets share the error of HSE06's gap. In our tests on 35 oxides of early transition metals to which it gave over 4 eV, HSE06's gap was always wider than the measured one, mostly an edge of absorption, by 1.0 eV on average.", "Coordinates of k are in the reciprocal axes of the conventional cell.", "The remaining notes are on the crystal's structure and ground state.", "In a wide-gap oxide of Ti, V, Nb, Ta, Mo or W, the gap in r²SCAN is typically 0 to 15% below the measured edge of absorption, by our tests."], "structure": {"cell": {"a": 8.558, "c": 23.295}, "sites": [["Sr", "3a", 0, 0, 0], ["Ti", "6c", 0, 0, 0.1465], ["Ti", "6c", 0, 0, 0.3551], ["As", "18f", 0.002, 0.2814, 0.748], ["O", "18f", 0.0138, 0.821, 0.1889], ["O", "18f", 0.0237, 0.1866, 0.0883], ["O", "18f", 0.087, 0.2161, 0.399], ["O", "18f", 0.0934, 0.2154, 0.6962]], "relaxed_in": "r²SCAN", "starting_structure": "a guess, made by putting other elements into another crystal's structure, and relaxing or resizing it with learned potentials"}, "values": {"refractive_index_at_long_wavelengths": 1.86, "electronic_permittivity": 3.45, "refractive_index_at_589_nm": 1.9, "refractive_index_at_589_nm_by_polarisation": {"across c": 1.9, "along c": 1.91}, "birefringence_at_long_wavelengths": 0.009, "birefringence_at_589_nm": 0.008, "abbe_number": 27, "onset_of_direct_absorption_at_1_per_μm_eV": 4.92, "onset_above_band_gap_eV": 0.03, "onset_of_direct_absorption_at_10_per_μm_eV": 5.13, "direct_absorption_at_589_nm_per_μm": 0, "efficiency_of_an_ideal_solar_cell_0.5_μm_thick_by_direct_absorption_percent": 0.0}, "ground_state": {"method": "r²SCAN", "program": "dft", "energy_above_hull_meV_per_atom": 0, "magnetic_order": "none"}, "notes_on_the_results": {"notes": ["Every transition is moved up by 1.33 eV, which makes the least direct gap 4.92 eV, as in HSE06. The band gap in HSE06 is 4.88 eV, and without phonons nothing is absorbed between the two.", "The transition across r²SCAN's least direct gap, at a point near k = (0.2, 0.4, 1), is weak: its Kane energy 2|p|²/m is 0.04 eV, as a mean over polarisations (0.00 across c and 0.11 along c). The first transition at that point whose mean Kane energy is 1 eV or more lies 0.77 eV higher.", "Up to 12 eV, the mean ε₂, smoothed by 0.1 eV, has peaks of 5.1 at 5.8 eV, 3.8 at 7.9 eV and 2.6 at 9.3 eV."]}, "run_times": {"this_property": ["HSE06 single point with band energies (35 atoms, 16 k-points, bands at 5 k-points): 59 s on 16 vCPUs (AMD EPYC).", "r²SCAN single point with independent-particle optics, 2 runs (35 atoms, 50 k-points): 19 s (1 k-point for the optics, 86 empty bands) and 3.8 min (130 empty bands, k·p interpolation between the k-points) on 16 vCPUs (AMD EPYC).", "Together these used 82 vCPU-minutes."]}}